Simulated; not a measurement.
{"formula": "C28H34CdN6O10", "space_group": "P-1", "property": "spin–orbit splittings at the band edges", "method": {"name": "r²SCAN with spin–orbit coupling", "program": "dft", "known_error": "In our tests on 11 semiconductors with no atom heavier than tellurium, r²SCAN's split-off energies were typically 5% under the measured ones (in Carrier and Wei, arXiv:cond-mat/0403409), while its gaps are usually too narrow, and its spin splittings have had only one test against measurement (Sakano et al., arXiv:1205.3005)."}, "notes": ["The bands, and so the gap, were made self-consistent with spin–orbit coupling, with no atom moved.", "The crystal has an inversion, which with time reversal keeps every level twofold, so no band's spins are split.", "Coordinates of k are in the reciprocal axes of the conventional cell.", "The remaining notes are on the crystal's structure and ground state.", "The gap in r²SCAN+rVV10 is typically 20 to 30% too narrow, by our tests."], "structure": {"cell": {"a": 5.626, "b": 9.519, "c": 13.87, "alpha": 75.02, "beta": 89.6, "gamma": 84.14}, "sites": [["N", "2i", 0.109, 0.8123, 0.139], ["N", "2i", 0.2655, 0.4383, 0.3729], ["N", "2i", 0.3643, 0.9763, 0.3919], ["H", "2i", 0.0165, 0.7648, 0.7266], ["H", "2i", 0.0713, 0.0776, 0.683], ["H", "2i", 0.0779, 0.3073, 0.5445], ["H", "2i", 0.1257, 0.4908, 0.7332], ["H", "2i", 0.13, 0.1261, 0.3617], ["H", "2i", 0.1438, 0.3632, 0.3752], ["H", "2i", 0.2111, 0.2696, 0.874], ["H", "2i", 0.2084, 0.4587, 0.1232], ["H", "2i", 0.197, 0.8381, 0.5068], ["H", "2i", 0.2268, 0.8605, 0.8835], ["H", "2i", 0.2849, 0.4813, 0.94], ["H", "2i", 0.4357, 0.8772, 0.1667], ["H", "2i", 0.4362, 0.9019, 0.7179], ["H", "2i", 0.4685, 0.8926, 0.9298], ["H", "2i", 0.4562, 0.3261, 0.1536], ["H", "2i", 0.4611, 0.647, 0.0263], ["H", "2i", 0.4503, 0.3376, 0.692], ["Cd", "1a", 0, 0, 0], ["C", "2i", 0.0037, 0.5879, 0.2458], ["C", "2i", 0.0445, 0.289, 0.8317], ["C", "2i", 0.154, 0.2548, 0.0955], ["C", "2i", 0.223, 0.5653, 0.2978], ["C", "2i", 0.2292, 0.1005, 0.6389], ["C", "2i", 0.233, 0.2267, 0.5621], ["C", "2i", 0.3158, 0.7928, 0.1904], ["C", "2i", 0.3136, 0.3733, 0.0973], ["C", "2i", 0.3598, 0.8536, 0.4647], ["C", "2i", 0.3805, 0.6729, 0.2697], ["C", "2i", 0.426, 0.4384, 0.9972], ["C", "2i", 0.4339, 0.0023, 0.6588], ["C", "2i", 0.4435, 0.2509, 0.5096], ["C", "2i", 0.469, 0.3873, 0.4303], ["O", "2i", 0.0131, 0.2143, 0.3451], ["O", "2i", 0.044, 0.7439, 0.8619], ["O", "2i", 0.2311, 0.1589, 0.0504], ["O", "2i", 0.3087, 0.9369, 0.9031], ["O", "2i", 0.3452, 0.5542, 0.58]], "relaxed_in": "r²SCAN+rVV10", "starting_structure": "a measured one from the Crystallography Open Database"}, "values": {"r²SCAN_gap_without_the_coupling_eV": 3.55, "r²SCAN_gap_with_the_coupling_eV": 3.55, "valence_top_at": "near k = (0, 0.04, 0.52)", "conduction_bottom_at": "near k = (0.35, 0.46, 0.29)", "valence_spin_splitting_meV": 0, "valence_spin_splitting_coefficient_α_eV_Å": 0, "conduction_spin_splitting_meV": 0, "conduction_spin_splitting_coefficient_α_eV_Å": 0}, "ground_state": {"method": "r²SCAN+rVV10", "program": "dft", "energy_above_hull_meV_per_atom": 151, "magnetic_order": "none"}, "notes_on_the_results": {"notes": ["Without the coupling, neither edge is a threefold level that lies clear of the other bands, so no split-off energy is given."]}, "run_times": {"this_property": ["r²SCAN single point, 2 runs (79 atoms): 11 s (16 k-points) and 28 s (72 k-points) on 16 vCPUs (AMD EPYC).", "r²SCAN single point with band energies, 3 runs (79 atoms, 16 k-points): from 17 s (bands at 15 k-points) to 36 s (bands at 82 k-points) on 16 vCPUs (AMD EPYC), summing to 84 s.", "r²SCAN+SOC single point with band energies (79 atoms, 16 k-points, with a search for the band edges over many further k-points): 36 s on 16 vCPUs (AMD EPYC).", "Together these used 42 vCPU-minutes."]}}